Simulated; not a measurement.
{"formula": "Bi2(SeO3)3", "space_group": "P2_1/c", "property": "effective masses", "method": {"name": "r²SCAN without spin–orbit coupling or phonons, as the bare bands' conductivity masses, averaged over each edge's carriers at 300 K", "program": "The DFT code and BoltzTraP2 26.3.1"}, "notes": ["A carrier's mass is the harmonic mean over directions.", "The distance to the next band is the least at one k-point, among the states within 0.1 eV of the edge.", "A density-of-states mass gives the effective density of states at 300 K, and can lie under the conductivity mass where a band isn't parabolic.", "Spin–orbit coupling on its heavy atoms can change the masses markedly.", "Coordinates of k are in the reciprocal axes of the conventional cell.", "The remaining notes are on the crystal's structure and ground state.", "With spin–orbit coupling a gap in r²SCAN is usually too narrow, so it needn't be nearer the real one than the gap without."], "caution": "Some of these results are doubtful; see the notes after them.", "values": {"electron_mass_mₑ": 1.8, "electron_masses_by_direction_mₑ": {"along b": 0.84, "normal to the bc plane": 2.7, "along c": 6.7}, "electron_density_of_states_mass_mₑ": 4.5, "effective_density_of_conduction_states_at_300_K_per_cm3": 2.4e+20, "conduction_bottom_at": "near k = (0.25, 0.34, 0.32)", "distance_to_the_next_conduction_band_eV": 0.0, "hole_mass_mₑ": 12, "hole_masses_by_direction_mₑ": {"along [10−1]": 8.7, "along b": 11, "at 7° from [101]": 19}, "hole_density_of_states_mass_mₑ": 8.7, "effective_density_of_valence_states_at_300_K_per_cm3": 6.5e+20, "valence_top_at": "Γ", "distance_to_the_next_valence_band_eV": 0.0}, "structure": {"cell": {"a": 13.543, "b": 4.736, "c": 15.402, "beta": 117.67}, "sites": [["Bi", "4e", 0.1534, 0.1376, 0.3439], ["Bi", "4e", 0.3312, 0.1331, 0.6887], ["Se", "4e", 0.0682, 0.7165, 0.1234], ["Se", "4e", 0.3293, 0.6224, 0.5184], ["Se", "4e", 0.4287, 0.5934, 0.8673], ["O", "4e", 0.0452, 0.6505, 0.7181], ["O", "4e", 0.057, 0.0506, 0.4326], ["O", "4e", 0.1567, 0.0551, 0.6828], ["O", "4e", 0.2131, 0.7039, 0.4109], ["O", "4e", 0.288, 0.6789, 0.6061], ["O", "4e", 0.2976, 0.036, 0.2931], ["O", "4e", 0.3179, 0.2376, 0.0102], ["O", "4e", 0.4127, 0.5574, 0.3395], ["O", "4e", 0.4892, 0.0338, 0.3003]], "relaxed_in": "r²SCAN", "starting_structure": "a measured one from the Crystallography Open Database"}, "ground_state": {"method": "r²SCAN", "program": "dft", "energy_above_hull_meV_per_atom": 0, "magnetic_order": "none"}, "notes_on_the_results": {"notes": ["HSE06 puts the valence top at zone-boundary point k = (0.5, 0, 0), so the holes' masses may differ from these.", "The remaining notes are on the crystal's structure and ground state.", "The ground state's band edges weren't searched for again with spin–orbit coupling, so its gap with that may be too wide.", "Without spin–orbit coupling, a wide gap in r²SCAN of an oxide of Bi is typically within about 10% of the measured edge of absorption."], "on_the_method": {"known_error": "We have no test on bands as narrow as its holes', whose masses depend strongly on the functional, and whose real carriers often hop as small polarons."}}, "run_times": {"this_property": ["r²SCAN single point with band energies, 7 runs (56 atoms, 15 k-points): from 12 s (bands at 1 k-point) to 6.8 min (bands at 320 k-points) on 16 vCPUs, summing to 24 min.", "BoltzTraP2, band interpolation and Boltzmann transport (56 atoms, 16 bands, 482 irreducible k-points): 15 s on 4 vCPUs (AMD EPYC).", "Together these used 6.4 vCPU-hours."]}}